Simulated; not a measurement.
{"formula": "PbAcO2Cl", "space_group": "I4mm", "property": "refractive index and optical absorption", "method": {"name": "r²SCAN+rVV10 by independent particles, moved to HSE06's gap, without excitons, local fields, phonons or spin–orbit coupling", "program": "dft", "known_error": "In our tests on 54 crystals with direct gaps over 1.2 eV, it missed the refractive index measured below the gap by 3% on average, while Abbe numbers were about a quarter too high, and absorption near the edge was often only half the measured."}, "notes": ["Local fields would lower the index and the absorption most for light polarised perpendicular to its layers. In our tests on four layered semiconductors, that index less the one within the layers was 0.2 to 0.6 too high, so a large birefringence may be half the real one, and a small one many times too small or of the wrong sign. If p, d or f levels of Pb form a band edge, spin–orbit coupling mixes them, which can shrink the spread between polarisations.", "The onsets share the error of HSE06's gap. In our tests on ten halides of Tl or Pb, HSE06 without spin–orbit coupling missed the measured gap by 0.3 eV on average, either way.", "In our tests on five halides of Tl or Pb, HSE06's gap with the coupling was 0.4 to 1.0 eV narrower than the measured one.", "Coordinates of k are in the reciprocal axes of the conventional cell.", "The remaining notes are on the crystal's structure and ground state.", "The gap in r²SCAN+rVV10 is typically 20 to 30% too narrow, by our tests.", "With spin–orbit coupling a gap in r²SCAN+rVV10 is usually too narrow, so it needn't be nearer the real one than the gap without."], "caution": "Some of these results are doubtful; see the notes after them.", "structure": {"cell": {"a": 4.123, "c": 12.619}, "sites": [["Pb", "2a", 0, 0, 0], ["Ac", "2a", 0, 0, 0.3084], ["O", "4b", 0, 0.5, 0.4085], ["Cl", "2a", 0, 0, 0.6846]], "relaxed_in": "r²SCAN+rVV10", "starting_structure": "a calculated one from the Alexandria database"}, "values": {"refractive_index_at_long_wavelengths": 2.08, "electronic_permittivity": 4.34, "refractive_index_at_589_nm": 2.14, "refractive_index_at_589_nm_by_polarisation": {"across c": 2.15, "along c": 2.12}, "birefringence_at_long_wavelengths": 0.033, "birefringence_at_589_nm": 0.029, "abbe_number": 25, "onset_of_direct_absorption_at_1_per_μm_eV": 4.21, "onset_above_band_gap_eV": 0.56, "onset_of_direct_absorption_at_10_per_μm_eV": 4.56, "direct_absorption_at_589_nm_per_μm": 0, "efficiency_of_an_ideal_solar_cell_0.5_μm_thick_by_direct_absorption_percent": 0.0}, "ground_state": {"method": "r²SCAN+rVV10", "program": "dft", "energy_above_hull_meV_per_atom": 53, "magnetic_order": "none"}, "notes_on_the_results": {"notes": ["Every transition is moved up by 0.62 eV, which makes the least direct gap 4.16 eV, as in HSE06. The band gap in HSE06 is 3.66 eV, and without phonons nothing is absorbed between the two.", "The transition across r²SCAN+rVV10's least direct gap, at the zone-boundary point k = (0, 0, 1), is allowed: its Kane energy 2|p|²/m is 1.12 eV, as a mean over polarisations (0.00 across c and 3.4 along c).", "Some polarisation reaches 1 per μm at 4.17 eV, and at 4.36 eV all of them do, a spread of 0.19 eV. By axis, it is first reached at 4.36 eV across c and 4.17 eV along c.", "Up to 11 eV, the mean ε₂, smoothed by 0.1 eV, has peaks of 2.5 at 5.0 eV, 6.6 at 6.2 eV, 6.7 at 7.1 eV and 5.5 at 7.8 eV.", "Spin–orbit coupling, which is left out, narrows the least direct gap by 0.19 eV, and may move the onsets by as much."]}, "run_times": {"this_property": ["HSE06 single point with band energies (5 atoms, 75 k-points, bands at 5 k-points): 22 s on 16 vCPUs (Intel Xeon).", "r²SCAN+rVV10 single point with independent-particle optics, 2 runs (5 atoms, 147 k-points): 17 s (1 k-point for the optics, 24 empty bands) and 60 s (33 empty bands, k·p interpolation between the k-points) on 4 vCPUs (Intel Xeon).", "Together these used 11 vCPU-minutes."]}}